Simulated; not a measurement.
{"formula": "Sr2MnRh3Sb4", "space_group": "P-4m2", "property": "altermagnetism and spin splitting", "method": {"name": "r²SCAN", "program": "dft", "known_error": "Its classing of a given order agreed with a second analysis for all 137 antiferromagnets in our tests, so it is as sure as the calculated order and structure."}, "notes": ["The values leave out spin–orbit coupling.", "The remaining notes are on the crystal's structure and ground state.", "r²SCAN can give a metal moments that are too large, or that the real one lacks, and can choose the wrong order."], "structure": {"cell": {"a": 4.592, "c": 10.77}, "sites": [["Sr", "2g", 0, 0.5, 0.2518], ["Mn", "1a", 0, 0, 0], ["Rh", "1b", 0.5, 0.5, 0], ["Rh", "2g", 0, 0.5, 0.6178], ["Sb", "1c", 0.5, 0.5, 0.5], ["Sb", "1d", 0, 0, 0.5], ["Sb", "2g", 0, 0.5, 0.8651]], "relaxed_in": "r²SCAN", "starting_structure": "a calculated one from the Alexandria database"}, "values": {"is_altermagnet": false, "largest_spin_moment_within_a_sphere_μB": 4.02}, "ground_state": {"method": "r²SCAN", "program": "dft", "energy_above_hull_meV_per_atom": 54, "magnetic_order": "antiferromagnetic"}, "notes_on_the_results": {"notes": ["In the calculated order, spins are parallel out to 10.27 Å, and opposed in all of the Mn–Mn pairs at 10.77 Å and in all at 11.71 Å. The real crystal's pattern can be another.", "It isn't an altermagnet, since a translation takes one spin's atoms to the other's, which makes the two spins' bands the same at every k-point. None of the orders that were searched is one."]}}